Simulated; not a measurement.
{"series": "The ions of BHₙ(NMe3), in the gas", "what_changes": "the number of H ligands, n", "about": "These values are gathered from the members' own records, and the series may have further members that aren't given here. A pair of members is compared in the methods that have both. The methods disagree on it if two put it in opposite orders, each by more than any stated margin, and it's otherwise too close to tell if one is within that margin. Signs are counted likewise. A percentage is null where the mean size is within the margin. Agreement between methods doesn't show that they're right.", "quantities": [{"quantity": "the vertical ionisation energy, in eV", "methods_and_checks": ["Single points in PySCF, in a triple-zeta basis with diffuse functions (quadruple zeta for CCSD(T)), on ωB97X-D3(BJ) structures, with a shared spin–orbit shift and, unless the value is vertical, zero-point energy. A member may never have been made. The check that follows covers only the members that are marked as within it. On 58 measured vertical ionisation energies of main-group molecules (all closed-shell, and mostly halides, hydrides and organics), ωB97M-V is off by a mean of 0.14 eV (1.3%), which passes the limit of 3% that was set beforehand, as do its trends."], "members": [{"member": "B(NMe3)", "ωB97M-V": 5.25, "PBE0-D3(BJ)": 5.54, "r²SCAN-D4": 5.65, "B2GP-PLYP-D3(BJ)": 5.36, "CCSD(T)": 5.29}, {"member": "BH(NMe3)", "note": "The methods disagree on the spin of BH(NMe3): the triplet is lower in r²SCAN-D4, by up to 0.16 eV. The relaxed BH(NMe3) is taken as the singlet in every method.", "ωB97M-V": 6.17, "PBE0-D3(BJ)": 5.91, "r²SCAN-D4": 5.84, "B2GP-PLYP-D3(BJ)": 5.95, "CCSD(T)": 6.18}, {"member": "BH2(NMe3)", "ωB97M-V": 5.61, "PBE0-D3(BJ)": 5.81, "r²SCAN-D4": 5.93, "B2GP-PLYP-D3(BJ)": 5.62, "CCSD(T)": 5.69}, {"member": "BH3(NMe3)", "ωB97M-V": 10.28, "PBE0-D3(BJ)": 10.05, "r²SCAN-D4": 9.94, "B2GP-PLYP-D3(BJ)": 10.23, "CCSD(T)": 10.38}], "agreement": {"margin": 0.05, "all methods": {"on_each_member's_sign": {"agree": 4, "disagree": 0}, "on_each_pair's_order": {"agree": 5, "disagree": 1}}, "PBE0-D3(BJ) against ωB97M-V": {"on_each_member's_sign": {"agree": 4, "disagree": 0}, "on_each_pair's_order": {"agree": 6, "disagree": 0}, "mean_difference": 0.0, "mean_absolute_difference_as_percent_of_the_mean_size": 3.6, "mean_absolute_difference_in_changes_between_members_as_percent_of_their_mean_size": 13.3}, "r²SCAN-D4 against ωB97M-V": {"on_each_member's_sign": {"agree": 4, "disagree": 0}, "on_each_pair's_order": {"agree": 5, "disagree": 1}, "mean_difference": 0.0125, "mean_absolute_difference_as_percent_of_the_mean_size": 5.1, "mean_absolute_difference_in_changes_between_members_as_percent_of_their_mean_size": 18.3}, "B2GP-PLYP-D3(BJ) against ωB97M-V": {"on_each_member's_sign": {"agree": 4, "disagree": 0}, "on_each_pair's_order": {"agree": 6, "disagree": 0}, "mean_difference": -0.0375, "mean_absolute_difference_as_percent_of_the_mean_size": 1.4, "mean_absolute_difference_in_changes_between_members_as_percent_of_their_mean_size": 6.7}, "CCSD(T) against ωB97M-V": {"on_each_member's_sign": {"agree": 4, "disagree": 0}, "on_each_pair's_order": {"agree": 6, "disagree": 0}, "mean_difference": 0.0575, "mean_absolute_difference_as_percent_of_the_mean_size": 0.8, "mean_absolute_difference_in_changes_between_members_as_percent_of_their_mean_size": 2.0}}}, {"quantity": "the adiabatic ionisation energy, in eV", "methods_and_checks": ["Single points in PySCF, in a triple-zeta basis with diffuse functions (quadruple zeta for CCSD(T)), on ωB97X-D3(BJ) structures, with a shared spin–orbit shift and, unless the value is vertical, zero-point energy. A member may never have been made. Each ion has the lowest form that any start reached. Other isomers weren't searched for, and may lie lower. The check that follows covers only the members that are marked as within it. On 34 measured adiabatic ionisation energies of main-group molecules (mostly small hydrides, halides and alkyls, and none of Ga, In, Sn or Zn), ωB97M-V is off by a mean of 0.16 eV (1.6%), which passes the limit of 3% that was set beforehand, as do its trends."], "members": [{"member": "B(NMe3)", "ωB97M-V": 5.05, "PBE0-D3(BJ)": 5.34, "r²SCAN-D4": 5.45, "B2GP-PLYP-D3(BJ)": 5.16, "CCSD(T)": 5.12}, {"member": "BH(NMe3)", "note": "The methods disagree on the spin of BH(NMe3): the triplet is lower in r²SCAN-D4, by up to 0.16 eV. The relaxed BH(NMe3) is taken as the singlet in every method.", "ωB97M-V": 5.71, "PBE0-D3(BJ)": 5.46, "r²SCAN-D4": 5.39, "B2GP-PLYP-D3(BJ)": 5.48, "CCSD(T)": 5.73}, {"member": "BH2(NMe3)", "ωB97M-V": 5.05, "PBE0-D3(BJ)": 5.25, "r²SCAN-D4": 5.36, "B2GP-PLYP-D3(BJ)": 5.05, "CCSD(T)": 5.13}, {"member": "BH3(NMe3)", "ωB97M-V": 8.75, "PBE0-D3(BJ)": 8.57, "r²SCAN-D4": 8.54, "B2GP-PLYP-D3(BJ)": 8.71, "CCSD(T)": 8.84}], "agreement": {"margin": 0.05, "all methods": {"on_each_member's_sign": {"agree": 4, "disagree": 0}, "on_each_pair's_order": {"agree": 3, "disagree": 1, "too_close_to_tell": 2}}, "PBE0-D3(BJ) against ωB97M-V": {"on_each_member's_sign": {"agree": 4, "disagree": 0}, "on_each_pair's_order": {"agree": 5, "disagree": 0, "too_close_to_tell": 1}, "mean_difference": 0.015, "mean_absolute_difference_as_percent_of_the_mean_size": 3.7, "mean_absolute_difference_in_changes_between_members_as_percent_of_their_mean_size": 17.0}, "r²SCAN-D4 against ωB97M-V": {"on_each_member's_sign": {"agree": 4, "disagree": 0}, "on_each_pair's_order": {"agree": 3, "disagree": 1, "too_close_to_tell": 2}, "mean_difference": 0.045, "mean_absolute_difference_as_percent_of_the_mean_size": 5.0, "mean_absolute_difference_in_changes_between_members_as_percent_of_their_mean_size": 22.8}, "B2GP-PLYP-D3(BJ) against ωB97M-V": {"on_each_member's_sign": {"agree": 4, "disagree": 0}, "on_each_pair's_order": {"agree": 5, "disagree": 0, "too_close_to_tell": 1}, "mean_difference": -0.04, "mean_absolute_difference_as_percent_of_the_mean_size": 1.5, "mean_absolute_difference_in_changes_between_members_as_percent_of_their_mean_size": 9.0}, "CCSD(T) against ωB97M-V": {"on_each_member's_sign": {"agree": 4, "disagree": 0}, "on_each_pair's_order": {"agree": 5, "disagree": 0, "too_close_to_tell": 1}, "mean_difference": 0.065, "mean_absolute_difference_as_percent_of_the_mean_size": 1.1, "mean_absolute_difference_in_changes_between_members_as_percent_of_their_mean_size": 1.9}}}, {"quantity": "the peak of the total cross section for ionisation by electrons, in Å²", "methods_and_checks": ["The binary-encounter-Bethe (BEB) model, on PySCF's Hartree–Fock orbitals with its threshold moved to DFT's ionisation energy, or on G₀W₀'s levels from ωB97X-D3(BJ). Both have core potentials beyond Ne. On 13 measured peak cross sections of main-group molecules (etchants, CO2 and halides of Si, Ga, Ge and Sn), BEB on Hartree–Fock's levels is off by a mean of 1.54 Å² (20.6%), and it misses the limits that were set beforehand (20% in values, 50% in their differences, and 85% of those with the right sign). On those 13, BEB on G₀W₀'s levels is off by 22.7%, and misses the limits too. On 7 more (alcohols, oxides of nitrogen and C2H2), which are too few to judge, the two are off by 12.5% and 20.6%, or 16.1% and 19.5% with a rough value for SiMe4."], "members": [{"member": "B(NMe3)", "BEB on Hartree–Fock's levels": 13.4, "BEB on G₀W₀'s levels": 14.5}, {"member": "BH(NMe3)", "note": "The methods disagree on the spin of BH(NMe3): the triplet is lower in r²SCAN-D4, by up to 0.16 eV. The relaxed BH(NMe3) is taken as the singlet in every method.", "BEB on Hartree–Fock's levels": 13.7, "BEB on G₀W₀'s levels": 14.8}, {"member": "BH2(NMe3)", "BEB on Hartree–Fock's levels": 13.6, "BEB on G₀W₀'s levels": 14.9}, {"member": "BH3(NMe3)", "BEB on Hartree–Fock's levels": 13.5, "BEB on G₀W₀'s levels": 14.6}], "agreement": {"BEB on G₀W₀'s levels against BEB on Hartree–Fock's levels": {"on_each_member's_sign": {"agree": 4, "disagree": 0}, "on_each_pair's_order": {"agree": 5, "disagree": 1}, "mean_difference": 1.15, "mean_absolute_difference_as_percent_of_the_mean_size": 8.5, "mean_absolute_difference_in_changes_between_members_as_percent_of_their_mean_size": 60.0}}}, {"quantity": "the mean static electronic polarisability, in Å³", "methods_and_checks": ["ωB97M-V without its VV10 term, in PySCF, with all electrons in x2c-TZVPPall and diffuse functions. The polarisability is the electronic part alone, from the dipole in small static fields. The check that follows covers only the members that are marked as within it. On 16 measured polarisabilities (of hydrides, halides, three metallocenes and OsO4), ωB97M-V is off by a mean of 0.31 Å³ (3.6%), which passes the limit of 6% that was set beforehand, as do its trends."], "members": [{"member": "B(NMe3)", "ωB97M-V": 12.3}, {"member": "BH(NMe3)", "note": "The methods disagree on the spin of BH(NMe3): the triplet is lower in r²SCAN-D4, by up to 0.16 eV. The relaxed BH(NMe3) is taken as the singlet in every method.", "ωB97M-V": 11.7}, {"member": "BH2(NMe3)", "ωB97M-V": 11.2}, {"member": "BH3(NMe3)", "ωB97M-V": 9.87}]}]}